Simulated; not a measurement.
{"material": "amorphous SiO₂/largely crystalline HfO₂ with an oxide layer of 50% Sc and 50% Y", "family": "dipole layers between amorphous silica and largely crystalline hafnia", "design": {"dopant": "Y", "codopant": "Sc", "share": 50}, "added_cations_1e14_per_cm2": {"Sc": 3.63, "Y": 3.63}, "method": "Learned potentials made this structure. NEP89 quenched the two films, and PET-MAD relaxed them, and then, with every mass set to 25 u, melted the middle of the stack at 5000 K, held it at 3200 K for 4.5 ps, cooled it to 1400 K in 9 ps and then to 100 K, and relaxed it. r²SCAN at 500 eV (PAW, Γ point, dipole correction) then relaxed it for up to 12 steps, towards 0.12 eV/Å. Atoms tagged 0 stayed where the potentials put them, and those tagged 2 moved as one body. The undoped stacks' and crystalline oxides' values were calculated beforehand in the DFT code, with the same PAW files. A threshold shift is the vacuum step of a blank, which is the same stack with a layer of HfO₂, less this stack's.", "check_against_measurements": "This method missed its check: for six elements, differences between mean shifts were 0.32 V off, where 0.25 was allowed and predicting no change gives 0.44. That supports a large change's direction, and not its size. The other quantities are unchecked. Measured with Sc alone, in other stacks: −0.05 V for a whole film of its oxide, with fixed charge taken out (Adachi et al., ECS Transactions 11(4), 157, 2007). Measured with Y alone, in other stacks: −0.14 V for 0.1 nm of its oxide, and −0.22 V for 0.7 nm (Zheng et al., IEEE Transactions on Electron Devices, 2022).", "limits": "There is no silicon channel, gate metal or fixed charge, and the layer was put at the interface by hand. The potentials have no explicit long-range electrostatics. PET-MAD's energies favour large dipoles more than r²SCAN's do, so it probably exaggerates differences between layers. The slab's free faces can set its gap. The melt's height is fixed by an assumed volume for each oxide, which the added thickness mostly repeats.", "note": "This is one small glass. Its step scatters from glass to glass by 0.6 to 1.2 V, depending on the layer, so only the mean of many is a prediction. A state's shares are as the DFT code divides it among the atoms, and another division would give other shares.", "zero_of_the_shifts": "The blank only adds HfO₂ to HfO₂, which should shift nothing, yet its vacuum step lies 0.26 ± 0.05 V from that of the stack with no layer, for an unknown cause. So the zero of these shifts is unsure by about that much, and those from the blank were mostly more negative than the measured ones.", "threshold_shift_of_all_cells_V": {"mean": -0.287, "standard_error": 0.081, "cells": 128, "mean_from_the_stack_with_no_layer": -0.023}, "r2SCAN": {"vacuum_step_hafnia_less_silica_eV": -2.543, "slab_gap_eV": 3.763, "highest_filled_state_shares": {"O": 0.95, "Si": 0.03, "Hf": 0.0, "Y": 0.0, "Sc": 0.01}, "lowest_empty_state_shares": {"O": 0.4, "Si": 0.0, "Hf": 0.6, "Y": 0.0, "Sc": 0.0}, "threshold_shift_V": 1.161, "largest_force_left_eV_per_angstrom": 0.069, "dopants": {"Sc": {"effective_coordination_number": 4.8, "oxygen_bond_angstrom": 2.055, "share_of_its_oxygens_on_Si": 0.47, "share_of_its_oxygens_on_Hf": 0.53}, "Y": {"effective_coordination_number": 5.9, "oxygen_bond_angstrom": 2.29, "share_of_its_oxygens_on_Si": 0.44, "share_of_its_oxygens_on_Hf": 0.68}}, "Si_O_Si_bridges": 41, "oxygens_on_one_Si": 14, "O_O_bonds": 0}, "structure_from_the_learned_potentials": {"cell_angstrom": [10.5, 10.5, 29.0], "elements": "O O O O O O O O Si O Si O O O Si O Si O O Si O Si O O Si Si Si O O O Si O O O Si O Si O O O Si O O O O O O O O Si Si Si Si O Si O O O O Si O O Si O Si O Si O O O Si Si Hf O O Hf Hf O O O O Hf O O O O O Hf O Hf O O O O Hf O O Hf O Hf O Hf O O O O O O Hf O O O O Hf Hf Hf O Hf O O Hf O O O Hf O Hf O O O Hf Hf O O Hf O Hf O O O Hf O Hf O O Y Sc Sc Y Sc O O O O Sc O O O O Y O Y O O", "tags": "00101010110110110010100000011110010101010110100010100010111100111010101121212222121221211112112121121212221122221211212211212212212211211112121111111111111111111111", "positions_angstrom": [[5.346, 7.885, 5.541], [6.791, 5.822, 5.942], [4.519, 1.805, 14.492], [0.037, 2.566, 6.757], [5.068, 7.968, 12.73], [3.437, 4.273, 8.176], [7.386, 7.723, 14.148], [1.665, 0.792, 5.789], [4.532, 0.394, 13.696], [6.338, 0.696, 10.315], [1.586, 2.216, 6.551], [7.318, 4.994, 9.992], [2.589, 7.861, 11.757], [2.336, 8.826, 7.287], [7.348, 10.227, 9.443], [1.804, 3.438, 10.076], [7.77, 0.373, 6.39], [4.191, 5.452, 5.917], [7.893, 4.258, 12.843], [1.474, 7.513, 7.764], [5.806, 2.772, 11.911], [8.383, 5.905, 6.211], [7.542, 0.557, 7.985], [5.347, 9.317, 7.737], [9.937, 8.491, 6.001], [5.214, 8.133, 8.852], [2.143, 9.734, 5.926], [10.493, 3.617, 12.142], [5.93, 10.05, 13.952], [3.897, 8.539, 9.72], [10.355, 0.12, 10.66], [5.153, 6.782, 7.937], [8.458, 3.424, 8.076], [5.788, 4.157, 16.142], [2.932, 2.97, 8.991], [4.324, 0.634, 12.103], [5.375, 6.476, 6.34], [9.613, 1.461, 16.658], [8.534, 5.994, 7.836], [1.254, 9.735, 10.22], [9.028, 3.075, 6.578], [0.477, 3.767, 16.239], [9.926, 4.479, 9.768], [8.937, 9.77, 6.09], [9.986, 5.518, 14.002], [9.098, 7.178, 5.464], [3.725, 9.862, 5.485], [1.899, 6.135, 6.984], [8.9, 10.099, 10.046], [8.52, 4.809, 8.946], [3.748, 8.931, 15.796], [2.922, 4.879, 6.745], [5.168, 9.394, 6.109], [10.449, 7.977, 7.455], [10.354, 2.424, 15.549], [0.84, 8.941, 5.222], [6.65, 8.68, 9.578], [10.418, 1.714, 10.247], [10.386, 0.01, 12.268], [0.249, 3.3, 10.539], [6.382, 10.398, 5.676], [2.355, 1.893, 7.937], [2.33, 8.46, 10.271], [4.14, 2.235, 9.864], [5.988, 8.412, 13.951], [8.192, 1.866, 5.882], [5.153, 1.597, 10.995], [2.261, 3.598, 5.953], [1.661, 7.307, 9.341], [8.988, 4.465, 5.726], [3.835, 6.939, 12.33], [9.438, 4.173, 13.265], [3.994, 2.467, 23.353], [9.227, 9.679, 14.867], [2.705, 4.22, 23.723], [4.595, 5.615, 15.278], [1.329, 4.219, 22.253], [0.206, 9.469, 21.957], [7.986, 5.962, 21.762], [7.981, 9.464, 21.762], [6.838, 2.522, 18.222], [3.991, 9.467, 23.354], [4.389, 5.903, 17.664], [5.46, 5.968, 21.955], [5.145, 7.717, 23.774], [6.926, 5.967, 18.078], [2.733, 9.467, 21.77], [5.686, 4.278, 18.182], [3.391, 9.935, 14.502], [0.558, 4.209, 18.269], [5.544, 4.899, 13.738], [7.951, 7.716, 23.715], [4.329, 2.442, 17.751], [9.264, 2.919, 14.432], [1.328, 7.72, 22.255], [9.716, 5.593, 18.706], [2.7, 0.717, 23.725], [2.799, 9.467, 19.67], [1.575, 7.634, 20.092], [3.996, 5.967, 23.351], [9.297, 0.635, 19.957], [6.58, 4.218, 22.248], [6.744, 0.67, 19.998], [10.391, 7.72, 23.778], [5.147, 4.218, 23.776], [2.703, 7.72, 23.726], [10.172, 7.205, 16.414], [1.67, 4.2, 20.016], [9.239, 9.467, 23.346], [2.736, 5.971, 21.77], [0.209, 2.469, 21.957], [5.455, 9.469, 21.958], [4.192, 4.219, 19.647], [9.241, 2.468, 23.347], [5.652, 0.84, 18.004], [8.322, 10.429, 16.406], [5.142, 0.718, 23.778], [3.064, 2.396, 19.577], [7.949, 0.72, 23.711], [10.39, 0.718, 23.775], [0.277, 7.709, 18.268], [4.103, 0.565, 19.472], [7.952, 4.22, 23.724], [6.812, 7.792, 20.058], [6.572, 0.719, 22.246], [7.983, 2.476, 21.763], [8.163, 9.493, 19.63], [0.212, 5.97, 21.962], [10.394, 4.216, 23.777], [1.626, 0.778, 20.151], [1.326, 0.719, 22.253], [9.241, 5.966, 23.349], [6.699, 1.032, 16.167], [4.027, 7.834, 19.52], [6.575, 7.719, 22.245], [1.762, 2.324, 18.025], [3.016, 6.004, 19.499], [9.782, 2.855, 18.919], [9.459, 9.617, 17.922], [2.734, 2.465, 21.771], [8.094, 6.12, 19.68], [5.457, 2.469, 21.957], [8.093, 2.34, 19.744], [9.336, 7.831, 19.717], [2.638, 7.862, 16.114], [5.601, 7.745, 18.079], [0.254, 0.779, 18.571], [0.543, 10.005, 13.965], [6.503, 3.051, 14.316], [9.319, 7.519, 14.609], [1.656, 6.019, 18.003], [0.608, 8.055, 13.973], [7.094, 4.256, 20.076], [3.271, 6.385, 13.768], [6.189, 4.773, 11.602], [1.433, 9.477, 18.23], [1.08, 1.498, 14.981], [4.514, 5.879, 11.343], [6.945, 9.581, 17.901], [1.431, 6.259, 15.136], [5.116, 7.934, 15.38], [2.921, 2.497, 15.975], [4.332, 9.749, 17.083], [2.968, 4.56, 15.558]]}, "structure_after_r2SCAN": {"cell_angstrom": [10.5, 10.5, 29.0], "elements": "O O O O O O O O Si O Si O O O Si O Si O O Si O Si O O Si Si Si O O O Si O O O Si O Si O O O Si O O O O O O O O Si Si Si Si O Si O O O O Si O O Si O Si O Si O O O Si Si Hf O O Hf Hf O O O O Hf O O O O O Hf O Hf O O O O Hf O O Hf O Hf O Hf O O O O O O Hf O O O O Hf Hf Hf O Hf O O Hf O O O Hf O Hf O O O Hf Hf O O Hf O Hf O O O Hf O Hf O O Y Sc Sc Y Sc O O O O Sc O O O O Y O Y O O", "tags": "00101010110110110010100000011110010101010110100010100010111100111010101121212222121221211112112121121212221122221211212211212212212211211112121111111111111111111111", "positions_angstrom": [[5.346, 7.885, 5.541], [6.791, 5.822, 5.942], [4.518, 1.822, 14.269], [0.037, 2.566, 6.757], [5.169, 7.903, 12.545], [3.437, 4.273, 8.176], [7.321, 7.822, 14.24], [1.665, 0.792, 5.789], [4.472, 0.416, 13.49], [6.344, 0.646, 10.272], [1.586, 2.216, 6.551], [7.294, 5.008, 9.941], [2.616, 8.014, 11.699], [2.336, 8.826, 7.287], [7.358, 10.189, 9.403], [1.83, 3.432, 10.089], [7.77, 0.373, 6.39], [4.191, 5.452, 5.917], [7.857, 4.305, 12.633], [1.474, 7.513, 7.764], [5.814, 2.712, 11.819], [8.383, 5.905, 6.211], [7.542, 0.557, 7.985], [5.347, 9.317, 7.737], [9.937, 8.491, 6.001], [5.214, 8.133, 8.852], [2.143, 9.734, 5.926], [10.486, 3.573, 12.039], [5.853, 10.069, 13.757], [3.9, 8.591, 9.678], [10.371, 0.162, 10.516], [5.153, 6.782, 7.937], [8.458, 3.424, 8.076], [5.899, 4.221, 15.84], [2.932, 2.97, 8.991], [4.233, 0.613, 11.909], [5.375, 6.476, 6.34], [9.655, 1.526, 16.375], [8.534, 5.994, 7.836], [1.263, 9.795, 10.069], [9.028, 3.075, 6.578], [0.528, 3.819, 15.878], [9.946, 4.516, 9.726], [8.937, 9.77, 6.09], [9.954, 5.553, 13.763], [9.098, 7.178, 5.464], [3.725, 9.862, 5.485], [1.899, 6.135, 6.984], [8.908, 10.08, 10.002], [8.52, 4.809, 8.946], [3.62, 9.001, 15.597], [2.922, 4.879, 6.745], [5.168, 9.394, 6.109], [10.449, 7.977, 7.455], [10.374, 2.464, 15.242], [0.84, 8.941, 5.222], [6.668, 8.646, 9.559], [10.391, 1.743, 10.061], [10.474, 0.118, 12.114], [0.251, 3.297, 10.444], [6.382, 10.398, 5.676], [2.355, 1.893, 7.937], [2.333, 8.535, 10.19], [4.181, 2.254, 9.778], [5.936, 8.447, 13.826], [8.192, 1.866, 5.882], [5.158, 1.565, 10.881], [2.261, 3.598, 5.953], [1.67, 7.32, 9.341], [8.988, 4.465, 5.726], [3.835, 6.997, 12.147], [9.388, 4.206, 13.062], [4.163, 2.568, 22.936], [9.337, 9.712, 14.539], [2.874, 4.321, 23.306], [4.631, 5.628, 15.015], [1.498, 4.32, 21.836], [0.375, 9.57, 21.539], [8.155, 6.063, 21.345], [8.15, 9.565, 21.344], [6.957, 2.613, 17.835], [4.16, 9.568, 22.936], [4.487, 5.985, 17.314], [5.628, 6.069, 21.538], [5.314, 7.818, 23.357], [7.048, 6.061, 17.682], [2.902, 9.568, 21.353], [5.824, 4.367, 17.843], [3.297, 9.992, 14.281], [0.684, 4.297, 17.891], [5.5, 4.878, 13.464], [8.12, 7.816, 23.297], [4.429, 2.535, 17.398], [9.2, 2.955, 14.219], [1.497, 7.821, 21.838], [9.852, 5.664, 18.35], [2.869, 0.818, 23.307], [2.966, 9.586, 19.232], [1.725, 7.736, 19.668], [4.165, 6.068, 22.934], [9.414, 0.715, 19.555], [6.749, 4.319, 21.831], [6.883, 0.761, 19.596], [10.56, 7.82, 23.361], [5.316, 4.318, 23.358], [2.872, 7.821, 23.309], [10.183, 7.234, 16.091], [1.812, 4.297, 19.625], [9.408, 9.568, 22.928], [2.905, 6.072, 21.352], [0.378, 2.57, 21.54], [5.624, 9.57, 21.541], [4.33, 4.316, 19.295], [9.41, 2.569, 22.929], [5.761, 0.959, 17.638], [8.4, 10.482, 16.02], [5.311, 0.819, 23.36], [3.193, 2.502, 19.191], [8.118, 0.821, 23.293], [10.558, 0.819, 23.357], [0.422, 7.826, 17.852], [4.254, 0.691, 19.145], [8.121, 4.321, 23.306], [6.952, 7.892, 19.65], [6.741, 0.82, 21.828], [8.152, 2.577, 21.345], [8.288, 9.57, 19.21], [0.381, 6.071, 21.544], [10.563, 4.317, 23.359], [1.771, 0.882, 19.757], [1.495, 0.82, 21.836], [9.41, 6.067, 22.931], [6.785, 1.132, 15.778], [4.168, 7.925, 19.119], [6.744, 7.82, 21.827], [1.864, 2.41, 17.658], [3.145, 6.102, 19.082], [9.931, 2.956, 18.588], [9.552, 9.674, 17.516], [2.903, 2.566, 21.354], [8.237, 6.219, 19.267], [5.626, 2.57, 21.54], [8.232, 2.429, 19.338], [9.478, 7.921, 19.306], [2.427, 8.026, 15.896], [5.727, 7.827, 17.667], [0.367, 0.874, 18.193], [0.702, 9.969, 13.72], [6.561, 3.023, 14.079], [9.33, 7.554, 14.309], [1.772, 6.083, 17.597], [0.621, 8.022, 13.664], [7.232, 4.35, 19.673], [3.284, 6.452, 13.588], [6.07, 4.751, 11.438], [1.524, 9.63, 17.87], [1.091, 1.532, 14.685], [4.419, 5.922, 11.123], [7.016, 9.678, 17.499], [1.416, 6.254, 14.846], [4.964, 7.995, 15.183], [2.923, 2.534, 15.64], [4.271, 9.826, 16.853], [3.014, 4.596, 15.323]]}, "run_times": ["melt and quench of 2 cells with the learned potential PET-MAD, 64 runs (164 atoms): 2,066 to 5,312 s each on 4 vCPUs (AMD EPYC, Intel Xeon).", "r²SCAN relaxation, 128 runs (164 atoms): 88 to 698 s each on 16 vCPUs (AMD EPYC, Intel Xeon).", "HSE06 single point, 4 runs (164 atoms): 453 to 908 s each on 16 vCPUs (AMD EPYC, Intel Xeon)."]}